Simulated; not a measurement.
{"subject": "Segregation of B in place of Si to the coincidence interface of tetragonal MoSi2(110) with Ru(0001)", "series": ["Guests in place of Si at the coincidence interface of tetragonal MoSi2(110) with Ru(0001), in which the guest changes", "B in place of Si at the interfaces of MoSi2 (C11b), in which the other material or the faces that meet changes"], "method": "Plane-wave PAW r²SCAN, at a cutoff of 450 eV, with no spin–orbit coupling, zero-point energy or entropy. The periodic cell has 202 sites and one guest for every 1.24 nm² of the interface, 11.9 Å from its images. Its size is fixed, and its second interface, whose atoms are held, is 13.5 Å away across the MoSi2. The learned potential PET-MAD proposed forms at the interface from 116 starts. r²SCAN relaxed 8 of those forms, mostly the likeliest to be lowest. The perfect crystal, in a cell of 81 sites, was searched likewise. Throughout, the perfect crystal included, the guest replaces one Si atom. It may prefer another sort of site, which isn't compared here. A guest beside a vacancy wasn't tried, and a large one may lie lower there. Nor was it tried on the sites of the Ru or inside that, where it may lie lower. Relaxations ran to 0.015 eV/Å, looser than the program's default, on 4 k-points with a Gaussian smearing of 0.25 eV. Each energy is a single point on 21 k-points, at a smearing of 0.15 eV, with a search for lower electronic states, extrapolated to no smearing. In those the program solves a few k-points and interpolates to the rest, which isn't its default, and the search's trials take a coarser mesh. The other cells' meshes are about as dense. The other methods are such single points on r²SCAN's lowest structures, scaled to their own volume of MoSi2: PBEsol (360 eV, lengths × 0.9978) and RPBE (360 eV, lengths × 1.0101). Neighbours are an element's atoms up to 1.25 times as far as its nearest. A segregation energy is a form's energy less that of the guest's lowest form in the perfect crystal, so a negative one means that the interface binds it. The perfect crystal's lowest form was also relaxed in r²SCAN in a cell of 432 sites. That changes its lowest energy by -0.05 eV in r²SCAN, -0.03 eV in PBEsol and -0.04 eV in RPBE, and the segregation energies count from there. Whether the guest would dissolve or precipitate isn't tested.", "known_errors": "In our tests on 6 cases at interfaces, twice the area moved the lowest segregation energy by 0.04 eV on average (8% of the mean size, and at most 0.11 eV), and the change in the work of separation by 0.07 eV on average (8% of the mean size, and at most 0.18 eV). Harder searches on other potentials found a form over 0.05 eV lower, in the bulk or at the interface, in none of 20 random cases, and on the faces in 4 of 20. None of those tests had a compound wire or SiO2. In MoSi2 and WSi2 a defect's energy can converge slowly with the cell's size. So a weak binding's sign may differ at a lower coverage. ", "lab_check": "Too few measurements could be compared to pass or fail our segregation energies at interfaces. Against the only one, a loosely measured enthalpy at Al's interface with Al₂O₃, r²SCAN bound the guest too weakly, by 57% of the measured size.", "clean_interface": {"method": "r²SCAN", "surface_cells_of_wire_and_partner": [7, 19], "angle_between_their_shortest_lattice_vectors_deg": 4.2, "wire_strain_percent": 0, "partner_principal_strains_percent": [1.6, 1.3], "wire_thickness_A": 13.5, "partner_thickness_A": 8.6, "wire_atoms_in_a_full_layer": 21, "wire_atoms_added_at_the_interface": 0, "wires_outer_layers": [{"atoms": 21, "spacing_from_the_partners_first_layer_A": 2.22}], "pairs_across_the_interface": {"Mo-Ru": {"shortest_A": 2.49, "within_3.6_A": {"pairs_per_nm2": 21.8, "mean_A": 2.98}}, "Si-Ru": {"shortest_A": 2.32, "within_3.08_A": {"pairs_per_nm2": 26.6, "mean_A": 2.64}}}, "work_of_separation_J_m2": 4.24, "work_of_parting_one_layer_within_the_wire_J_m2": 3.73, "found_by": "learned potentials' searches over translations and the number of the wire's formula units, with the lowest forms relaxed in r²SCAN. The orientation and termination were chosen, and the interface was kept sharp."}, "in_the_perfect_crystal": [{"form": "in place of Si", "r²SCAN": {"site_without_the_guest": {"neighbours": "9 Si at a mean 2.88 Å and 5 Mo at a mean 2.60 Å", "Voronoi_volume_A3": 13.4}, "guest_to_neighbours_A": {"Si": [2.38, 2.61, 2.61, 2.61, 2.62], "Mo": [2.51, 2.51, 2.51, 2.51, 2.77]}, "guest_Voronoi_volume_A3": 12.7, "largest_move_of_the_host_A": 0.09, "guest_Bader_charge_e": -0.56}}], "at_the_interface": [{"form": "in place of Si, 1.3 Å from the plane", "such_places_per_nm2": 0.81, "r²SCAN": {"site_without_the_guest": {"neighbours": "1 Ru at a mean 2.40 Å, 6 Si at a mean 2.76 Å and 4 Mo at a mean 2.57 Å", "Voronoi_volume_A3": 13.2}, "guest_to_neighbours_A": {"Ru": [2.07], "Si": [2.28, 2.57, 2.6, 2.65], "Mo": [2.28, 2.56, 2.57, 2.58]}, "guest_Voronoi_volume_A3": 11.3, "largest_move_of_the_host_A": 0.5, "guest_Bader_charge_e": -0.49, "segregation_energy_eV": -0.7}}, {"form": "in place of Si, 1.2 Å from the plane", "such_places_per_nm2": 0.81, "r²SCAN": {"site_without_the_guest": {"neighbours": "1 Ru at a mean 2.35 Å, 4 Mo at a mean 2.59 Å and 5 Si at a mean 2.69 Å", "Voronoi_volume_A3": 13.2}, "guest_to_neighbours_A": {"Ru": [2.11], "Si": [2.31, 2.5, 2.55, 2.61], "Mo": [2.34, 2.49, 2.59, 2.63]}, "guest_Voronoi_volume_A3": 11.5, "largest_move_of_the_host_A": 0.39, "guest_Bader_charge_e": -0.48, "segregation_energy_eV": -0.44}}, {"form": "in place of Si, 1.2 Å from the plane", "such_places_per_nm2": 0.81, "r²SCAN": {"site_without_the_guest": {"neighbours": "1 Ru at a mean 2.32 Å, 4 Mo at a mean 2.60 Å and 5 Si at a mean 2.70 Å", "Voronoi_volume_A3": 13.3}, "guest_to_neighbours_A": {"Ru": [2.11], "Si": [2.33, 2.47, 2.61, 2.65], "Mo": [2.38, 2.44, 2.55, 2.77]}, "guest_Voronoi_volume_A3": 11.7, "largest_move_of_the_host_A": 0.35, "guest_Bader_charge_e": -0.41, "segregation_energy_eV": -0.39}}, {"form": "in place of Si, 0.3 Å from the plane", "such_places_per_nm2": 0.81, "r²SCAN": {"site_without_the_guest": {"neighbours": "2 Ru at a mean 2.57 Å, 4 Si at a mean 2.60 Å and 4 Mo at a mean 2.65 Å", "Voronoi_volume_A3": 13.4}, "guest_off_that_site_A": 1.27, "guest_to_neighbours_A": {"Si": [2.01], "Ru": [2.07, 2.15, 2.2], "Mo": [2.34, 2.5]}, "guest_Voronoi_volume_A3": 12.0, "largest_move_of_the_host_A": 0.18, "guest_Bader_charge_e": -0.65, "segregation_energy_eV": -0.38}}, {"form": "in place of Si, 1.2 Å from the plane", "such_places_per_nm2": 0.81, "r²SCAN": {"site_without_the_guest": {"neighbours": "1 Ru at a mean 2.36 Å, 6 Si at a mean 2.78 Å and 4 Mo at a mean 2.60 Å", "Voronoi_volume_A3": 13.4}, "guest_to_neighbours_A": {"Ru": [2.11], "Mo": [2.33, 2.54, 2.59, 2.6], "Si": [2.36, 2.47, 2.64, 2.65]}, "guest_Voronoi_volume_A3": 11.7, "largest_move_of_the_host_A": 0.38, "guest_Bader_charge_e": -0.47, "segregation_energy_eV": -0.29}}, {"form": "in place of Si, 1.1 Å from the plane", "such_places_per_nm2": 0.81, "r²SCAN": {"site_without_the_guest": {"neighbours": "3 Ru at a mean 2.68 Å, 4 Mo at a mean 2.60 Å and 5 Si at a mean 2.75 Å", "Voronoi_volume_A3": 13.2}, "guest_off_that_site_A": 0.43, "guest_to_neighbours_A": {"Ru": [2.1, 2.47], "Si": [2.18], "Mo": [2.32, 2.55, 2.57]}, "guest_Voronoi_volume_A3": 12.3, "largest_move_of_the_host_A": 0.22, "guest_Bader_charge_e": -0.42, "segregation_energy_eV": -0.1}}, {"form": "in place of Si, 1.0 Å from the plane (the tightest site)", "such_places_per_nm2": 0.81, "r²SCAN": {"site_without_the_guest": {"neighbours": "3 Ru at a mean 2.55 Å, 4 Mo at a mean 2.61 Å and 6 Si at a mean 2.88 Å", "Voronoi_volume_A3": 13.1}, "guest_off_that_site_A": 0.41, "guest_to_neighbours_A": {"Ru": [2.17, 2.22, 2.24], "Mo": [2.51, 2.51, 2.73, 3.02], "Si": [2.53, 2.82, 2.84, 3.09]}, "guest_Voronoi_volume_A3": 12.3, "largest_move_of_the_host_A": 0.09, "guest_Bader_charge_e": -0.33, "segregation_energy_eV": 0.07}}, {"form": "in place of Si, 1.0 Å from the plane (the roomiest site)", "such_places_per_nm2": 0.81, "r²SCAN": {"site_without_the_guest": {"neighbours": "3 Ru at a mean 2.71 Å, 4 Si at a mean 2.63 Å and 4 Mo at a mean 2.66 Å", "Voronoi_volume_A3": 13.6}, "guest_to_neighbours_A": {"Ru": [2.28], "Si": [2.35, 2.49, 2.55, 2.61], "Mo": [2.53, 2.53, 2.56, 2.74]}, "guest_Voronoi_volume_A3": 12.4, "largest_move_of_the_host_A": 0.21, "guest_Bader_charge_e": -0.46, "segregation_energy_eV": 0.23}}], "lowest_form": {"segregation_energy_eV": {"r²SCAN": -0.7, "PBEsol": -0.6, "RPBE": -0.65}, "agreement": "The methods agree on the sign. In r²SCAN, PBEsol and RPBE the interface binds the guest. They span 0.10 eV, or 14% of the largest."}, "cohesion": {"method": "The cell is parted between its two materials by 13 Å of vacuum, with a dipole correction, and relaxed. The change in the work of separation is the guest's energy on the faces less that in its lowest form at the interface (Rice and Wang's measure), so a positive one strengthens it and a negative one embrittles it. This is ideal brittle parting, with no plasticity, and it matters only as far as the guest gathers there. r²SCAN relaxed 5 of the potential's forms on the faces. The two materials stay joined at the cell's second interface.", "lab_check": "This sort missed its lab check, of the sign of a guest's effect on adhesion. With the guest in the lowest form that counted on either face, r²SCAN (in some cases r²SCAN+rVV10) had the right sign in 12 of 13 cases where it lowers a measured adhesion, and in 6 of 11 where it raises one (3 of 11 before we found values on oxides' faces unsound, and stopped counting them). With the guest kept on the wire's face those were 9 of 13 and 9 of 11. Most of the measurements are loose, and a bare face can be far more reactive than a real one.", "with_the_guest_on_the_face_of_the_wire": {"form": "1.0 Å beneath the outermost plane of the face of MoSi2, with one Si site left empty 1.6 Å away", "r²SCAN": {"site_without_the_guest": {"neighbours": "4 Si at a mean 2.61 Å and 4 Mo at a mean 2.61 Å"}, "guest_off_that_site_A": 1.6, "guest_to_neighbours_A": {"Si": [2.0, 2.01, 2.05], "Mo": [2.28, 2.34, 2.55, 2.61]}, "guest_Voronoi_volume_A3": 12.7, "largest_move_of_the_host_A": 0.4, "guest_Bader_charge_e": -1.7, "change_in_work_function_eV": 0.13, "segregation_energy_eV": -0.44}, "change_in_work_of_separation_eV_per_guest": {"r²SCAN": 0.26, "PBEsol": 0.49, "RPBE": 0.33}, "at_this_coverage": {"r²SCAN": {"J_m2": 0.03, "percent_of_the_clean_work": 0.8}}, "agreement": "The methods agree on the sign. In r²SCAN, PBEsol and RPBE it raises the work of this parting, which isn't the easiest. They span 0.23 eV, or 47% of the largest."}, "with_the_guest_on_the_face_of_the_other_material": {"form": "1.1 Å beyond the outermost plane of the face of Ru, with one Si site left empty on the other face", "r²SCAN": {"site_without_the_guest": {"neighbours": "4 Si at a mean 2.61 Å and 4 Mo at a mean 2.61 Å"}, "guest_to_neighbours_A": {"Ru": [1.99, 2.01, 2.01]}, "largest_move_of_the_host_A": 0.14, "guest_Bader_charge_e": 0.03, "change_in_work_function_eV": 0.14, "segregation_energy_eV": -0.83}, "change_in_work_of_separation_eV_per_guest": {"r²SCAN": -0.13, "PBEsol": 0.22, "RPBE": -0.02}, "at_this_coverage": {"r²SCAN": {"J_m2": -0.02, "percent_of_the_clean_work": -0.4}}, "agreement": "The methods disagree on the sign. In r²SCAN it lowers the work of separation of the interface. In PBEsol it raises the work of separation of the interface. In RPBE the value is within 0.05 eV of zero. They span 0.35 eV, or 159% of the largest."}, "notes_on_the_results": {"doubts": ["The clean MoSi2 parts more easily within itself, so this isn't where the joint would break, and its own atoms may also gain by staying on the other face."]}}, "structure": {"about": "The lowest form at the interface, relaxed in r²SCAN, in Å, from the guest outwards. The interface is normal to z.", "cell": [[11.283, 3.918, 0.0], [2.226, 11.755, 0.0], [-0.141, 0.486, 22.089]], "atoms": "B 0.00 0.00 0.00; Ru -0.03 -0.03 2.07; Si 1.12 0.63 -1.88; Mo -1.11 -0.66 -1.88; Mo 2.21 1.26 0.30; Mo -2.22 1.27 0.30; Si 0.03 2.54 0.45; Mo 0.00 -2.56 0.31; Si -2.23 -1.26 0.45; Si 2.24 -1.34 0.45; Si -1.12 1.95 -1.91; Si 1.14 -1.98 -1.89; Ru 2.72 -0.26 2.57; Ru -1.19 2.47 2.57; Ru -1.57 -2.27 2.58; Ru 1.51 2.29 2.61; Ru -2.76 0.17 2.64; Ru 1.21 -2.50 2.63; Si -3.38 0.64 -1.90; Mo 1.11 3.25 -1.92; Si -1.10 -3.27 -1.90; Mo 3.40 -0.68 -1.90; Si -0.01 -0.02 -4.16; Si 3.35 1.93 -1.91; Si -3.39 -1.98 -1.86; Si -2.24 3.79 0.37; Si 4.41 0.06 0.36; Si 2.18 3.86 0.50; Si -2.20 -3.89 0.38; Si -4.48 -0.07 0.49; Si 2.27 -3.88 0.48; Ru -1.40 -0.70 4.65; Mo -2.25 1.29 -4.17; Ru 1.28 -0.87 4.67; Si 0.01 2.61 -4.17; Mo 2.26 1.29 -4.17; Si -2.24 -1.31 -4.18; Ru 0.08 1.55 4.67; Si 2.28 -1.32 -4.16; Mo 0.01 -2.62 -4.17; Mo -3.38 3.24 -1.91; Si -1.13 4.57 -1.88; Mo 1.15 -4.57 -1.91; Si 3.42 -3.28 -1.88; Si 4.46 2.69 0.27; Si -4.58 2.56 0.27; Mo -0.01 5.26 0.33; Mo -4.56 -2.67 0.33; Ru -0.43 -4.69 2.44; Mo 4.58 -2.67 0.33; Ru 4.27 1.97 2.50; Si 0.09 -5.33 0.27; Ru -3.88 2.69 2.52; Ru 0.38 4.65 2.70; Ru -4.25 -1.99 2.70; Ru 3.84 -2.70 2.72; Ru 2.82 1.35 4.69; Ru -2.62 1.77 4.69; Ru -0.23 -3.18 4.69; Si 3.37 4.55 -1.90; Mo -3.38 -4.58 -1.90; Ru -3.13 -4.50 2.48; Ru 3.13 4.53 2.64; Si 2.24 3.90 -4.17; Si 4.51 -0.02 -4.16; Si -2.27 3.90 -4.17; Si -4.52 -0.02 -4.17; Si -2.26 -3.94 -4.16; Si 2.27 -3.94 -4.17; Ru 4.04 -1.09 4.68; Ru -1.11 4.04 4.69; Si -1.13 -5.89 -1.91; Ru 1.65 3.82 4.76; Ru -3.00 -3.00 4.68; Ru 2.44 -3.41 4.76; Ru -4.18 -0.46 4.76; Mo -1.12 -0.66 -6.43; Si 1.15 0.65 -6.44; Si -4.50 2.60 -4.17; Mo -4.50 -2.62 -4.17; Mo -0.01 5.21 -4.17; Si 4.53 2.60 -4.16; Si 0.04 -5.23 -4.16; Mo 4.54 -2.63 -4.17; Mo 5.65 3.24 -1.92; Si -5.64 -3.28 -1.90; Ru -0.02 -0.01 6.80; Si -1.13 1.94 -6.45; Si 1.13 -1.98 -6.44; Mo 4.50 5.19 0.27; Si -4.48 -5.24 0.45; Ru -1.56 -2.31 6.69; Ru 1.49 2.21 6.79; Si -1.10 -3.27 -6.43; Mo 3.40 -0.66 -6.42; Mo 1.13 3.26 -6.43; Ru 2.71 -0.22 6.77; Si -3.36 0.65 -6.45; Ru -2.73 0.21 6.78; Ru -1.22 2.46 6.79; Ru 1.15 -2.43 6.81; Ru 4.39 3.57 4.66; Ru -3.82 4.24 4.67; Ru -1.80 -5.45 4.67; Si 3.38 1.94 -6.43; Si -3.38 -1.97 -6.43; Ru 5.77 4.35 2.61; Ru -5.87 -4.45 2.41; Ru -5.72 -2.78 4.66; Mo -3.38 3.25 -6.43; Si -1.12 4.57 -6.44; Mo 1.16 -4.58 -6.43; Si 3.42 -3.27 -6.43; Si -4.48 -5.23 -4.16; Mo 4.51 5.21 -4.18; Ru 3.89 -2.69 6.71; Ru 4.25 2.02 6.80; Ru 0.30 4.72 6.80; Ru -3.94 2.66 6.80; Ru -4.30 -2.07 6.80; Ru -0.41 -4.77 6.79; Ru 3.13 6.14 4.67; Si 5.62 5.85 -1.93; Ru -4.53 -5.24 4.68; Si -5.62 -5.90 -1.88; Ru 4.57 6.74 2.61; Ru -4.59 -6.82 2.45; Mo -3.36 -4.58 -6.43; Si 3.39 4.56 -6.44; Ru 3.09 4.54 6.70; Si 0.02 -0.01 -8.71; Ru -3.11 -4.56 6.77; Si -1.12 -5.89 -6.43; Ru -1.50 -0.80 8.76; Mo 0.02 -2.61 -8.68; Mo -2.24 1.29 -8.70; Si 2.29 -1.31 -8.69; Mo 2.26 1.31 -8.70; Si -2.22 -1.30 -8.73; Si 0.00 2.61 -8.73; Ru 1.28 -0.84 9.00; Si -5.61 -3.27 -6.43; Mo 5.65 3.25 -6.43; Ru 0.11 1.66 9.05; Ru -0.22 -3.22 8.86; Ru 2.81 1.40 8.90; Ru -2.61 1.72 8.98; Ru 5.95 5.91 4.68; Ru 1.70 3.83 8.75; Si 4.50 -0.02 -8.65; Ru 2.40 -3.41 8.83; Ru -2.97 -2.96 8.83; Ru 4.03 -1.17 8.86; Si -4.51 -0.02 -8.71; Si -2.24 -3.93 -8.71; Ru -4.15 -0.51 8.88; Si -2.27 3.90 -8.72; Si 2.29 -3.93 -8.70; Si 2.24 3.91 -8.73; Ru 5.77 4.32 6.77; Ru -1.16 4.03 9.01; Ru -5.83 -4.35 6.80; Mo -4.48 -2.62 -8.69; Si 0.05 -5.22 -8.67; Si -4.49 2.60 -8.70; Mo -0.01 5.22 -8.70; Mo 4.55 -2.63 -8.68; Si 4.53 2.61 -8.71; Si 5.63 5.85 -6.44; Si -5.63 -5.90 -6.44; Ru 4.31 3.64 8.84; Ru -3.90 4.32 8.77; Ru 4.63 6.74 6.80; Ru -1.86 -5.47 8.95; Ru -4.63 -6.83 6.77; Ru -5.69 -2.76 8.90; Mo -1.06 -0.62 -10.94; Si 1.24 0.59 -10.98; Mo 4.52 5.20 -8.69; Si -4.49 -5.23 -8.70; Si 1.19 -2.07 -10.88; Ru 3.18 6.16 8.86; Ru -4.56 -5.27 8.88; Si -1.27 2.44 11.02; Si -1.27 -2.73 10.99; Mo 3.42 -0.67 -10.90; Mo 1.08 3.30 -10.94; Si -3.41 0.60 -11.00; Si -3.48 -1.51 11.02; Si 3.25 2.47 11.03; Si 3.33 -2.76 10.98; Mo 1.16 -4.57 -10.88; Mo -3.38 3.21 -10.94; Si -1.16 4.67 -10.98; Ru 5.98 5.82 9.04; Mo -3.38 -4.57 -10.92; Si -1.03 -5.85 -10.88; Si 3.24 5.00 10.98; Si -5.66 -3.29 -10.78; Mo 5.66 3.22 -10.93; Si -5.80 -5.40 11.01; Si 5.57 5.96 -10.88"}, "run_times": ["relaxations with the learned potential PET-MAD, which propose the guest's sites, 3 runs (81 to 202 atoms): 52 to 778 s each on 16 vCPUs (AMD EPYC, Intel Xeon).", "r²SCAN relaxation, 4 runs (81 atoms): 65 to 653 s each on 8 vCPUs (AMD EPYC, Intel Xeon).", "r²SCAN single point, with a search for lower electronic states, in the DFT code, 4 runs (81 atoms): 231 to 309 s each on 8 vCPUs (AMD EPYC).", "PBEsol stresses of the perfect crystal, for its lattice, in the DFT code (3 atoms): 20 s on 16 vCPUs (AMD EPYC).", "PBEsol single point, with a search for lower electronic states, in the DFT code, 4 runs (81 atoms): 78 to 277 s each on 8 vCPUs (AMD EPYC, Intel Xeon).", "RPBE stresses of the perfect crystal, for its lattice, in the DFT code (3 atoms): 19 s on 16 vCPUs (AMD EPYC).", "RPBE single point, with a search for lower electronic states, in the DFT code, 4 runs (81 atoms): 85 to 135 s each on 8 vCPUs (AMD EPYC, Intel Xeon).", "r²SCAN relaxation, 14 runs (202 atoms): 250 to 929 s each on 16 vCPUs (AMD EPYC, Intel Xeon).", "r²SCAN single point, with a search for lower electronic states, in the DFT code, 2 runs (202 atoms): 53 to 83 s each on one H200.", "r²SCAN single point, with a search for lower electronic states, in the DFT code, 8 runs (202 atoms): 1,015 to 2,763 s each on 16 vCPUs (AMD EPYC, Intel Xeon, Intel Xeon 6975P-C).", "PBEsol single point, with a search for lower electronic states, in the DFT code (202 atoms): 1,277 s on 16 vCPUs (Intel Xeon).", "PBEsol single point, with a search for lower electronic states, in the DFT code, 2 runs (202 atoms): 26 to 37 s each on one H200.", "RPBE single point, with a search for lower electronic states, in the DFT code (202 atoms): 608 s on 16 vCPUs (AMD EPYC).", "RPBE single point, with a search for lower electronic states, in the DFT code, 2 runs (202 atoms): 26 to 37 s each on one H200.", "r²SCAN relaxation (202 atoms): 16 s on one H200.", "r²SCAN relaxation, 3 runs (202 to 432 atoms): 18 to 27 s each on one H100.", "r²SCAN single point, with a search for lower electronic states, in the DFT code, 4 runs (202 to 432 atoms): 49 to 106 s each on one H100.", "PBEsol single point, with a search for lower electronic states, in the DFT code, 4 runs (202 to 432 atoms): 21 to 42 s each on one H100.", "RPBE single point, with a search for lower electronic states, in the DFT code, 4 runs (202 to 432 atoms): 19 to 44 s each on one H100.", "rev-vdW-DF2 stresses of the perfect crystal, for its lattice, in the DFT code (3 atoms): 36 s on 16 vCPUs (Intel Xeon).", "rev-vdW-DF2 single point, with a search for lower electronic states, in the DFT code, 2 runs (81 atoms): 101 to 112 s each on 8 vCPUs (AMD EPYC).", "rev-vdW-DF2 single point, with a search for lower electronic states, in the DFT code, 2 runs (432 atoms): 21 to 34 s each on one H100."]}